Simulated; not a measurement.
{"material": "amorphous SiO₂/largely crystalline HfO₂ with an oxide layer of Tb, at 10.9×10¹⁴ cations/cm²", "family": "thinner and thicker dipole layers between amorphous silica and largely crystalline hafnia", "design": {"dopant": "Tb", "codopant": null, "share": 50, "cations": 12}, "added_cations_1e14_per_cm2": {"Tb": 10.88}, "method": "Learned potentials made this structure. NEP89 quenched the two films, and PET-MAD relaxed them, and then, with every mass set to 25 u, melted the middle of the stack at 5000 K, held it at 3200 K for 4.5 ps, cooled it to 1400 K in 9 ps and then to 100 K, and relaxed it. r²SCAN in our DFT code at 500 eV (PAW, Γ point, dipole correction) then relaxed it for up to 12 steps, towards 0.12 eV/Å. Atoms tagged 0 stayed where the potentials put them, and those tagged 2 moved as one body. The undoped stacks' and crystalline oxides' values were calculated beforehand in our DFT code, with the same PAW files. A threshold shift is the vacuum step of a blank, which is the same stack with a layer of HfO₂, less this stack's. The learned potential is poor for open 4f shells, so it melted Y in place of Tb, and only the DFT relaxation tells the two apart. There Tb is trivalent, with its 4f electrons held in the core, so their levels are left out of the gap. The blank's layer has as many cations as this one. What HSE06 adds to the blank is taken from a blank with eight. No cell was tested for whether bonds still join the silica to the hafnia.", "check_against_measurements": "At this dose the method failed its check. With La, Al and Y, mean shifts from the blank were 0.37 V off, where predicting no shift gives 0.29, though the three came out in the measured order. From the stack with no layer, which wasn't the check's zero, they were 0.20 V off. The measured values were interpolated or scaled from other doses, and the other elements and quantities are unchecked at this one. No measured shift was compared for Tb.", "limits": "There is no silicon channel, gate metal or fixed charge, and the layer was put at the interface by hand. The potentials have no explicit long-range electrostatics. PET-MAD's energies favour large dipoles more than r²SCAN's do, so it probably exaggerates differences between layers. The slab's free faces can set its gap. The melt's height is fixed by an assumed volume for each oxide, which the added thickness mostly repeats.", "note": "This is one small glass. Its step scatters from glass to glass by 0.6 to 1.2 V, depending on the layer, so only the mean of many is a prediction. A state's shares are as our DFT code divides it among the atoms, and another division would give other shares.", "caution": "Some of these results are doubtful; see the notes after them.", "zero_of_the_shifts": "The blank only adds HfO₂ to HfO₂, which should shift nothing, yet its vacuum step lies 0.41 ± 0.05 V from that of the stack with no layer, for an unknown cause. So the zero of these shifts is unsure by about that much, and those from the blank were mostly more negative than the measured ones.", "threshold_shift_of_all_cells_V": {"mean": -0.633, "standard_error": 0.089, "cells": 128, "mean_from_the_stack_with_no_layer": -0.223}, "r2SCAN": {"vacuum_step_hafnia_less_silica_eV": 0.05, "slab_gap_eV": 3.884, "highest_filled_state_shares": {"Si": 0.0, "O": 0.94, "Hf": 0.03, "Tb": 0.03}, "lowest_empty_state_shares": {"Si": 0.22, "O": 0.7, "Hf": 0.0, "Tb": 0.08}, "threshold_shift_V": -1.574, "largest_force_left_eV_per_angstrom": 0.509, "dopants": {"Tb": {"effective_coordination_number": 5.45, "oxygen_bond_angstrom": 2.281, "share_of_its_oxygens_on_Si": 0.35, "share_of_its_oxygens_on_Hf": 0.58}}, "Si_O_Si_bridges": 43, "oxygens_on_one_Si": 10, "O_O_bonds": 0}, "structure_from_the_learned_potentials": {"cell_angstrom": [10.5, 10.5, 30.0], "elements": "Si O O O O O O O O O Si Si O Si O O O O O Si O O Si Si Si O O Si O O O O O Si Si Si Si O O O Si O Si O O Si O Si O O O O O O O Si Si O O Si O Si Si O O Si O O O O O Si Hf Hf O Hf Hf O O O Hf O Hf O O O O O O O O O O O Hf Hf O O O O O O O O O O O Hf O O O Hf O Hf Hf O Hf O O Hf O Hf Hf O O Hf O O Hf O O Hf Hf O Hf O O O Hf O Hf O O Hf O O Tb O Tb O Tb O Tb O Tb Tb O Tb O O Tb O Tb Tb O Tb O O O O Tb O O O", "tags": "010010000000111110100001100110100011110101010110101010110010011000011110111212122212222222211122112221121221121212111212122211122111212111121221111111111111111111111111111111", "positions_angstrom": [[1.001, 0.464, 6.037], [3.558, 8.206, 17.094], [0.733, 9.462, 5.41], [10.414, 1.648, 5.695], [1.239, 4.326, 14.992], [9.079, 9.995, 8.374], [3.467, 5.588, 7.249], [7.79, 6.24, 5.049], [2.524, 7.428, 5.424], [0.857, 7.606, 7.361], [3.625, 1.691, 6.5], [9.263, 5.832, 5.631], [4.061, 0.222, 12.914], [5.332, 10.315, 11.916], [4.962, 2.6, 12.764], [6.65, 3.975, 11.55], [7.015, 6.598, 11.554], [1.061, 4.887, 7.598], [5.377, 1.686, 15.015], [0.24, 6.236, 7.991], [2.949, 3.075, 6.987], [9.174, 3.035, 7.728], [0.988, 7.881, 5.759], [7.636, 5.158, 11.028], [2.498, 3.925, 10.998], [4.939, 6.402, 5.1], [7.831, 2.153, 5.67], [4.21, 1.62, 13.906], [0.05, 6.25, 9.603], [4.55, 7.909, 7.181], [1.01, 9.388, 9.848], [6.599, 3.22, 7.728], [0.977, 0.293, 7.642], [2.572, 4.368, 7.861], [9.52, 2.263, 10.719], [0.099, 10.332, 8.944], [10.484, 5.11, 10.75], [7.457, 8.949, 10.21], [10.41, 6.859, 5.039], [5.514, 8.663, 11.927], [3.802, 6.824, 6.216], [8.082, 2.312, 9.923], [9.294, 2.764, 6.105], [7.797, 4.864, 9.44], [5.089, 1.95, 5.832], [6.359, 7.894, 10.782], [2.587, 3.942, 9.386], [7.906, 3.385, 8.705], [10.275, 3.621, 10.174], [3.947, 0.714, 7.734], [5.131, 2.322, 9.916], [9.305, 6.053, 7.255], [10.44, 1.071, 10.076], [6.349, 5.993, 7.21], [1.406, 5.039, 11.54], [5.195, 3.251, 11.296], [7.565, 9.588, 8.704], [6.233, 4.165, 5.274], [1.466, 7.234, 15.229], [6.339, 5.727, 5.604], [6.504, 0.295, 8.479], [5.045, 0.864, 9.05], [0.704, 5.789, 15.47], [2.498, 0.951, 5.589], [7.126, 8.416, 7.685], [6.422, 2.822, 6.141], [9.533, 4.225, 5.379], [9.137, 5.354, 11.683], [5.585, 7.257, 9.512], [2.115, 2.474, 11.6], [4.542, 10.456, 10.363], [5.906, 7.376, 7.916], [1.902, 7.92, 20.84], [8.818, 7.816, 20.835], [3.603, 9.221, 21.234], [8.839, 6.885, 24.533], [5.339, 2.483, 20.84], [1.835, 8.139, 22.948], [7.053, 3.991, 21.302], [1.838, 0.164, 23.143], [3.588, 9.551, 23.432], [5.338, 8.139, 22.95], [1.847, 2.694, 20.903], [0.091, 5.735, 24.956], [3.588, 2.928, 24.903], [8.838, 5.412, 23.146], [0.088, 8.175, 24.905], [5.336, 2.888, 22.947], [7.084, 2.927, 24.902], [7.087, 8.177, 24.908], [3.589, 0.488, 24.957], [8.87, 1.286, 19.218], [3.53, 4.002, 21.32], [0.264, 1.439, 20.865], [3.588, 4.3, 23.432], [0.088, 9.55, 23.434], [1.766, 9.199, 19.165], [5.697, 1.348, 18.959], [0.088, 2.926, 24.901], [7.087, 0.488, 24.961], [1.838, 2.89, 22.947], [8.629, 3.981, 19.344], [0.042, 6.787, 20.825], [3.589, 5.737, 24.959], [5.258, 3.887, 19.446], [8.837, 8.139, 22.95], [5.34, 0.164, 23.142], [7.004, 5.222, 19.53], [0.127, 8.891, 16.964], [5.337, 5.414, 23.143], [0.754, 5.817, 17.138], [7.087, 9.55, 23.436], [5.549, 9.216, 19.195], [1.839, 6.884, 24.53], [5.3, 7.951, 20.787], [7.834, 10.392, 17.379], [7.175, 0.01, 19.483], [8.837, 0.163, 23.147], [3.61, 6.692, 21.05], [5.338, 1.635, 24.53], [0.696, 1.072, 17.979], [8.838, 1.635, 24.532], [5.337, 6.885, 24.532], [7.086, 5.738, 24.956], [2.01, 6.601, 19.155], [1.711, 7.719, 17.427], [7.111, 9.274, 21.266], [0.088, 0.487, 24.957], [1.839, 1.636, 24.53], [7.11, 1.444, 21.047], [0.066, 3.965, 21.271], [3.573, 5.193, 19.578], [7.086, 4.301, 23.432], [0.154, 9.277, 21.314], [0.089, 4.3, 23.431], [6.93, 7.055, 15.927], [3.478, 1.502, 20.544], [3.496, 1.739, 17.457], [8.834, 2.654, 20.828], [1.841, 5.414, 23.14], [0.077, 10.449, 19.516], [3.584, 8.178, 24.902], [8.837, 2.889, 22.948], [9.298, 1.48, 17.033], [4.038, 4.386, 11.297], [1.882, 3.852, 19.233], [0.763, 2.256, 13.717], [1.041, 0.094, 13.032], [7.228, 2.384, 13.858], [7.69, 2.458, 16.143], [8.345, 4.546, 16.358], [9.38, 2.29, 12.322], [0.28, 9.394, 14.762], [7.073, 6.732, 20.949], [8.461, 8.358, 17.045], [3.738, 0.033, 18.822], [7.469, 4.497, 14.281], [7.915, 6.755, 14.042], [8.56, 6.546, 18.757], [8.871, 8.604, 14.672], [1.9, 3.16, 17.043], [5.237, 6.494, 19.142], [5.411, 2.755, 17.25], [2.028, 0.226, 11.245], [9.632, 5.942, 15.079], [5.05, 6.527, 16.968], [10.07, 3.358, 17.148], [8.924, 9.163, 19.336], [10.171, 1.068, 15.251], [6.545, 4.778, 17.494], [10.489, 5.231, 19.258], [3.703, 4.777, 17.397], [6.616, 0.65, 12.251], [2.792, 2.037, 14.471]]}, "structure_after_r2SCAN": {"cell_angstrom": [10.5, 10.5, 30.0], "elements": "Si O O O O O O O O O Si Si O Si O O O O O Si O O Si Si Si O O Si O O O O O Si Si Si Si O O O Si O Si O O Si O Si O O O O O O O Si Si O O Si O Si Si O O Si O O O O O Si Hf Hf O Hf Hf O O O Hf O Hf O O O O O O O O O O O Hf Hf O O O O O O O O O O O Hf O O O Hf O Hf Hf O Hf O O Hf O Hf Hf O O Hf O O Hf O O Hf Hf O Hf O O O Hf O Hf O O Hf O O Tb O Tb O Tb O Tb O Tb Tb O Tb O O Tb O Tb Tb O Tb O O O O Tb O O O", "tags": "010010000000111110100001100110100011110101010110101010110010011000011110111212122212222222211122112221121221121212111212122211122111212111121221111111111111111111111111111111", "positions_angstrom": [[1.001, 0.464, 6.037], [4.005, 7.65, 16.727], [0.733, 9.462, 5.41], [10.414, 1.648, 5.695], [1.785, 4.017, 14.405], [9.079, 9.995, 8.374], [3.467, 5.588, 7.249], [7.79, 6.24, 5.049], [2.524, 7.428, 5.424], [0.857, 7.606, 7.361], [3.625, 1.691, 6.5], [9.263, 5.832, 5.631], [4.154, 0.033, 12.791], [5.386, 10.168, 11.78], [4.971, 2.44, 12.687], [6.628, 3.911, 11.444], [7.073, 6.513, 11.501], [1.061, 4.887, 7.598], [5.615, 1.324, 14.783], [0.24, 6.236, 7.991], [2.949, 3.075, 6.987], [9.174, 3.035, 7.728], [0.988, 7.881, 5.759], [7.629, 5.069, 10.958], [2.515, 3.901, 11.017], [4.939, 6.402, 5.1], [7.831, 2.153, 5.67], [4.35, 1.361, 13.8], [0.04, 6.237, 9.598], [4.55, 7.909, 7.181], [0.986, 9.288, 9.778], [6.599, 3.22, 7.728], [0.977, 0.293, 7.642], [2.572, 4.368, 7.861], [9.596, 2.214, 10.647], [0.103, 10.276, 8.918], [10.517, 5.054, 10.707], [7.482, 8.875, 10.178], [10.41, 6.859, 5.039], [5.523, 8.532, 11.859], [3.802, 6.824, 6.216], [8.122, 2.306, 9.909], [9.294, 2.764, 6.105], [7.814, 4.871, 9.372], [5.089, 1.95, 5.832], [6.405, 7.798, 10.745], [2.631, 3.988, 9.39], [7.906, 3.385, 8.705], [10.334, 3.578, 10.103], [3.947, 0.714, 7.734], [5.084, 2.272, 9.885], [9.305, 6.053, 7.255], [10.501, 1.042, 9.989], [6.349, 5.993, 7.21], [1.42, 5.034, 11.505], [5.168, 3.183, 11.284], [7.565, 9.588, 8.704], [6.233, 4.165, 5.274], [1.868, 6.812, 14.855], [6.339, 5.727, 5.604], [6.504, 0.295, 8.479], [5.045, 0.838, 9.025], [1.142, 5.339, 15.009], [2.498, 0.951, 5.589], [7.126, 8.416, 7.685], [6.422, 2.822, 6.141], [9.533, 4.225, 5.379], [9.139, 5.225, 11.613], [5.601, 7.179, 9.492], [2.139, 2.421, 11.525], [4.576, 10.334, 10.258], [5.906, 7.376, 7.916], [2.393, 7.308, 20.391], [9.294, 7.183, 20.38], [4.112, 8.57, 20.738], [9.34, 6.202, 24.067], [5.788, 1.796, 20.405], [2.336, 7.456, 22.482], [7.649, 3.354, 20.816], [2.339, -0.518, 22.677], [4.088, 8.868, 22.966], [5.838, 7.456, 22.484], [2.337, 2.022, 20.448], [0.592, 5.052, 24.49], [4.088, 2.246, 24.437], [9.339, 4.73, 22.681], [0.589, 7.492, 24.439], [5.837, 2.206, 22.481], [7.585, 2.244, 24.436], [7.588, 7.495, 24.442], [4.09, -0.195, 24.491], [9.322, 0.643, 18.789], [4.021, 3.329, 20.87], [0.763, 0.79, 20.364], [4.089, 3.617, 22.966], [0.589, 8.867, 22.969], [2.252, 8.61, 18.712], [6.154, 0.699, 18.581], [0.589, 2.244, 24.435], [7.588, -0.195, 24.495], [2.339, 2.207, 22.481], [9.16, 3.306, 18.725], [0.544, 6.171, 20.432], [4.089, 5.055, 24.493], [5.756, 3.256, 19.067], [9.338, 7.457, 22.484], [5.841, -0.519, 22.677], [7.513, 4.597, 19.12], [0.59, 8.443, 16.652], [5.838, 4.731, 22.678], [1.114, 5.279, 16.684], [7.588, 8.867, 22.971], [6.098, 8.522, 18.729], [2.34, 6.202, 24.064], [5.794, 7.283, 20.345], [8.217, 9.844, 16.963], [7.641, -0.614, 19.089], [9.338, -0.52, 22.682], [4.072, 6.035, 20.634], [5.839, 0.952, 24.064], [1.076, 0.621, 17.517], [9.338, 0.953, 24.066], [5.838, 6.202, 24.067], [7.587, 5.056, 24.491], [2.497, 6.001, 18.7], [2.148, 7.175, 17.013], [7.607, 8.618, 20.821], [0.589, -0.195, 24.491], [2.34, 0.954, 24.064], [7.599, 0.809, 20.634], [0.532, 3.313, 20.802], [4.05, 4.553, 19.178], [7.587, 3.618, 22.966], [0.645, 8.652, 20.823], [0.59, 3.618, 22.965], [7.401, 6.526, 15.662], [3.951, 0.833, 20.116], [3.943, 1.09, 17.13], [9.325, 2.027, 20.35], [2.341, 4.732, 22.674], [0.552, 9.82, 18.998], [4.085, 7.496, 24.436], [9.338, 2.206, 22.482], [9.631, 0.947, 16.63], [4.051, 4.35, 11.34], [2.365, 3.246, 18.823], [0.844, 1.99, 13.724], [1.295, -0.135, 12.816], [7.506, 1.997, 13.658], [8.029, 1.996, 15.857], [8.838, 4.104, 16.028], [9.48, 2.134, 12.238], [0.698, 8.923, 14.395], [7.553, 6.083, 20.55], [8.908, 7.835, 16.689], [4.26, -0.685, 18.372], [7.751, 4.097, 14.073], [8.3, 6.332, 13.734], [9.066, 5.946, 18.426], [9.282, 8.106, 14.374], [2.403, 2.512, 16.643], [5.709, 5.851, 18.754], [5.847, 2.221, 16.932], [2.16, 0.185, 11.038], [10.068, 5.434, 14.598], [5.504, 5.929, 16.579], [10.591, 2.681, 16.084], [9.389, 8.557, 18.894], [10.232, 0.356, 14.859], [6.998, 4.256, 17.134], [11.01, 4.656, 18.887], [4.201, 4.113, 17.003], [6.692, 0.496, 12.011], [2.947, 1.652, 14.466]]}, "notes_on_the_results": {"known_limit": "Where our DFT code holds a lanthanide's 4f shell in the core, it uses pslibrary's PAW files with an added f projector. That projector was set by agreement with VASP, so a repeat in VASP isn't wholly independent. "}, "run_times": ["melt and quench of 2 cells with the learned potential PET-MAD, 64 runs (174 atoms): 2,714 to 5,619 s each on 4 vCPUs (AMD EPYC, Intel Xeon).", "r²SCAN relaxation in our DFT code, 128 runs (174 atoms): 144 to 793 s each on 16 vCPUs (AMD EPYC, Intel Xeon).", "HSE06 single point in our DFT code, 4 runs (174 atoms): 538 to 1,112 s each on 16 vCPUs (AMD EPYC, Intel Xeon)."]}